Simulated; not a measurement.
{"formula": "AsSe2", "space_group": "C2", "property": "point defect", "of": {"defect": "Cl on Se's site", "site": ["Se", "4c", 0.168, 0.7924, 0.8515]}, "method": {"name": "HSE06 supercell at one k-point, with the atoms held where r²SCAN+rVV10 left them after a search in PBEsol, and corrected for its size", "program": "VASP 6.6.1, with our DFT code for the band gap and the permittivities, and pydefect 0.10.1 for the correction", "known_error": "Twenty donors' levels were 0.13 eV from measured ones on average, but the eight deeper than 0.1 eV were 0.3 off and the worst 1.2."}, "notes": ["Only the nearest neighbours are listed, so longer bonds may be left out.", "The remaining notes are on the crystal's structure and ground state.", "The gap in r²SCAN+rVV10 is typically 20 to 30% too narrow, by our tests."], "caution": "Some of these results are doubtful; see the notes after them.", "values": {"host_band_gap_eV": 1.77, "stable_charges": [1, 0, -1], "transition_levels": [{"charges": "+1/0", "above_valence_band_eV": 1.13, "below_conduction_band_eV": 0.64}, {"charges": "0/-1", "above_valence_band_eV": 1.54, "below_conduction_band_eV": 0.22}]}, "structure": {"cell": {"a": 15.449, "b": 4.167, "c": 11.925, "beta": 124.1}, "sites": [["As", "4c", 0.1322, 0, 0.4403], ["As", "4c", 0.1841, 0.9133, 0.059], ["Se", "4c", 0.0333, 0.2789, 0.932], ["Se", "4c", 0.0916, 0.3678, 0.5662], ["Se", "4c", 0.168, 0.7924, 0.8515], ["Se", "4c", 0.2039, 0.3793, 0.3512]], "relaxed_in": "r²SCAN+rVV10", "starting_structure": "a calculated one from the Alexandria database"}, "ground_state": {"method": "r²SCAN+rVV10", "program": "our DFT code", "energy_above_hull_meV_per_atom": 15, "magnetic_order": "none"}, "notes_on_the_results": {"notes": ["Charges from +1 to −1 were calculated, in a supercell of 48 atoms whose images lie 9.9 Å apart. There, at one mean-value k-point, away from Γ, VASP relaxed eleven defect structures with PBEsol, and then, with r²SCAN+rVV10, the best at each charge that the defect held. A relaxation stops, often at its first step in the second functional, once it is predicted to gain under 4 meV more in the first or 8 meV in the second, and that gain is counted. One that runs out of steps may have up to 50 meV left. The size correction (after Kumagai and Oba) uses a static permittivity of 7.4 to 18.3 by axis. Of three sites it is on the one that is lowest at a charge of +1, by 0.13 and 0.26 eV in PBEsol. Its other charges were started only there, and on another site its levels may differ. Of the four sites that Se has, only three were calculated.", "VASP then ran HSE06 on three of the defect's structures and on the perfect cell, with the atoms held. Those are the states that were stable in r²SCAN or might become so, and the hybrid hasn't tested any other charge. The valence-band top is the perfect cell's highest level, moved by r²SCAN's step from its k-point to the true top, and the gap of 1.8 eV is HSE06's by our DFT code.", "As the Fermi level rises through the gap, the defect's charge goes from +1 to 0, then −1. (+1/0) lies 1.13 eV above the valence-band top and 0.64 eV below the conduction-band bottom. (0/−1) lies 1.54 eV above the valence-band top and 0.22 eV below the conduction-band bottom.", "Counting from the valence-band top, the study from r²SCAN+rVV10's energies, in the same gap, has (+1/0) at 0.97 eV; (0/−1) at 1.35 eV.", "At a charge of +1, it has 1 As at 2.23 Å, where Se had 2 As at 2.40 to 2.47 Å (of which 1 As is now 3.38 Å away), and one As atom has moved 0.8 Å away from the defect's site. At a charge of 0, with one unpaired electron and 81% of the atoms' spin on two Se, it has 1 As at 2.23 Å, where Se had 2 As at 2.40 to 2.47 Å (of which 1 As is now 3.47 Å away), and one As atom has moved 0.9 Å away from the defect's site. At a charge of −1, it has 1 As at 2.37 Å, where Se had 2 As at 2.40 to 2.47 Å (of which 1 As is now 3.09 Å away), and lies 0.5 Å off the site."]}, "run_times": {"this_property": ["Our DFT code, r²SCAN single point, 2 runs (12 atoms): 17 s (36 k-points) and 41 s (120 k-points) on 4 vCPUs (AMD EPYC).", "Our DFT code, r²SCAN single point with band energies (12 atoms, 36 k-points, bands at 84 k-points): 17 s on 16 vCPUs (AMD EPYC).", "Our DFT code, r²SCAN single point with band energies, 4 runs (12 atoms): from 14 s (36 k-points, bands at 15 k-points) to 25 s (81 k-points, bands at 4 k-points) on 4 vCPUs (AMD EPYC), summing to 78 s.", "Our DFT code, HSE06 single point with band energies (12 atoms, 54 k-points, bands at 6 k-points): 4.5 min on 16 vCPUs (AMD EPYC).", "Our DFT code, r²SCAN DFPT Γ-point phonons, permittivity and Born charges with their ground state (12 atoms, 80 k-points, further k-points of its own for the field's response): 1.8 min on 16 vCPUs (AMD EPYC).", "pydefect, finite-size charge corrections, 12 runs: 2 to 3 s each on 4 vCPUs (AMD EPYC), summing to 30 s.", "Its runs, timed or not, include those on the perfect crystal, and the semilocal search for the defect's structures."]}}